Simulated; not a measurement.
{"formula": "CaY2Cu3", "space_group": "P4/mmm", "property": "orbital make-up of the electronic states", "method": {"name": "r²SCAN, with Löwdin's projections of the states", "program": "our DFT code", "known_error": "In our tests on 61 crystals, our DFT code and VASP agreed within 0.05 eV on a centre and 1 point on a share nine times in ten, but another choice of orbitals often changes a share by 10 to 60% of itself, and typically moves a centre by 0.1 eV, or by 0.3 for an early metal's d and 0.7 for a metal's p."}, "notes": ["Our DFT code projects the states on free atoms' orbitals, made orthogonal by Löwdin's method, and our own script averages over energy, so counts and shares are approximate.", "A shell's centre is the mean energy of the middle 80% of its filled states, over all its element's atoms, and its marks are the means around their 10% and 90% points. Its count includes its share of the bonds, so a formally empty shell has one too.", "Energies are from the Fermi level, and states are counted down to −12 eV, or −17 for Y 4d. A shell may have gaps between its marks, so its centre is a mean and needn't be a level. Weight in a distant band can pull a mark far out, and the centre too.", "Densities of states are of both spins, and are converged to about 5%, except beside narrow peaks and in dips. Those at the Fermi level are averaged over about 0.1 eV, so beside a steep edge they take in its tail.", "The rest of the states lies in shells that aren't named, such as most elements' outer s, or in no orbital, as between the atoms. Most metals' empty p shells aren't projected on, so their neighbours' counts and shares take in part of that weight.", "The empty d shell of Ca is projected on for the shares, and not for the counts.", "The d shells of Ca and Y are wide enough to take in part of the neighbours' states, so their weight in the filled states and at the Fermi level can be too high."], "values": {"filled_shells": {"Y 4d": {"electrons_per_atom": 2.4, "centre_eV": -1.94, "lower_mark_eV": -3.9, "upper_mark_eV": -0.2}, "Cu 3d": {"electrons_per_atom": 9.7, "centre_eV": -3.06, "lower_mark_eV": -3.5, "upper_mark_eV": -2.6}}, "states_at_the_fermi_level_per_eV_per_atom": 0.61, "mean_states_per_eV_per_atom_in_ranges_from_the_fermi_level": {"−1.5 to 0 eV": 0.51, "−0.3 to 0 eV": 0.7, "0 to 0.3 eV": 0.6, "0 to 1.5 eV": 0.69}, "shares_at_the_fermi_level_percent": {"Y 4d": 48, "Ca 3d": 13, "Cu 3d": 8, "the rest": 32}, "states_at_the_fermi_level_per_eV_per_atom_of_its_element": {"Ca 3d": 0.46, "Y 4d": 0.87, "Cu 3d": 0.096}}, "structure": {"cell": {"a": 3.485, "c": 10.494}, "sites": [["Ca", "1a", 0, 0, 0], ["Y", "2g", 0, 0, 0.335], ["Cu", "1d", 0.5, 0.5, 0.5], ["Cu", "2h", 0.5, 0.5, 0.186]], "relaxed_in": "r²SCAN", "starting_structure": "a calculated one from the Alexandria database"}, "ground_state": {"method": "r²SCAN", "program": "our DFT code", "energy_above_hull_meV_per_atom": 51, "magnetic_order": "none"}, "notes_on_the_results": {"notes": ["Within 1.5 eV of the Fermi level the density of states, per eV and atom and averaged over about 0.1 eV, is highest (0.99) at +0.80 eV. It stays above half of that from −0.93 to +1.13 eV. Within 1.5 eV of the Fermi level it is lowest (0.18) at the lower end of that range."]}, "run_times": {"this_property": ["Our DFT code, r²SCAN single point with density of states, 2 runs (6 atoms, 400 k-points, 2,527-point k-mesh for the density of states): 32 to 34 s each on 4 vCPUs (AMD EPYC).", "Of these, the runs added for the analysis of the shells (methods run: r²SCAN) used 2.3 vCPU-minutes.", "Of these, the runs added for the analysis of the Fermi level (methods run: r²SCAN) used 2.1 vCPU-minutes.", "A calculation may also rest on runs that weren't added for it."]}}